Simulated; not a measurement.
{"formula": "Dy2O3", "space_group": "Ia-3", "property": "a dopant's or impurity's charge states, levels and formation energy", "of": {"defect": "C on Dy's site", "site": ["Dy", "24d", 0.2823, 0, 0.25]}, "series": ["Guests on Dy's site in Dy2O3 (Ia-3)", "C on Dy's site in different crystals"], "results": {"r²SCAN": {"method": {"name": "r²SCAN supercell at one k-point, searched from several starting structures in PBEsol, corrected for its size, and set against HSE06's band edges, with the energies of the states that are stable or nearly so from a larger supercell of 160 atoms", "program": "VASP 6.6.1 for the supercells and the alignment of the band edges, and our DFT code for the host's permittivities, gap in HSE06 and competing phases, with our own scripts for the search, the relaxations and the size correction", "known_error": "As it's run here, 16 levels of single donors were 0.12 eV from measured ones on average, or 39% of their mean depth. It gave no value for 4 more, which may be the harder ones. The tests of the method as it's run here weren't blind: the calculation, and our rules for which values count, were refined after results on those cases had been seen, though nothing was fitted to them. With earlier builds and no larger supercell, a blind test missed our pass mark on 20 donors, whose depths were 0.15 eV from measured ones on average (75% of the mean depth). Formation energies were checked only for 8 interstitial 3d metals in Si, and were 0.43 eV (16%) from measured ones on average, and mostly too low.", "formation_energies": "They are VASP's, all lowered by 0.41 eV, which is our DFT code's difference from it on single points at a charge of +1, each with its own elements. That is because VASP's PAW files here are lighter. For these runs in our DFT code, VASP's structures were stretched evenly by 0.67% in length, to its own lattice for this crystal. The codes' difference can change with the guest's valence and bonds, so at another charge most of that shift may not apply."}, "values": {"host_band_gap_in_HSE06_eV": 5.45, "stable_charges": [1, -1, -2, -3], "transition_levels": [{"charges": "+1/-1", "above_valence_band_eV": 3.55, "below_conduction_band_eV": 1.9}, {"charges": "-1/-2", "above_valence_band_eV": 5.03, "below_conduction_band_eV": 0.43}, {"charges": "-2/-3", "above_valence_band_eV": 5.07, "below_conduction_band_eV": 0.38}], "formation_energy_with_fermi_level_at_valence_band_top_eV": {"+1": 0.52, "0": 4.92, "-1": 7.61, "-2": 12.64, "-3": 17.71}, "formation_energy_with_fermi_level_in_mid_gap_eV": 3.25, "growth_for_these_energies": {"favours_the_defect": "most", "chemical_potentials_from_elements_at_0_K_eV": {"C": 0.0, "Dy": -5.59}, "in_equilibrium_with": ["elemental C", "solid Dy₂O₂(CO₃) from the Materials Project"]}, "unpaired_electrons_outside_4f_shells": {"+1": 0, "-1": 0, "-2": 1, "-3": 0}}, "bader_charges": {"method": "Bader's partition of r²SCAN's density in our DFT code, on VASP's structures and spins, in units of e. They are usually much smaller than formal charges. For these runs in our DFT code, VASP's structures were stretched evenly by 0.67% in length, to its own lattice for this crystal.", "by_the_cell's_charge": {"+1": {"guest": 2.26, "atom_that_it_replaces": 2.16, "nearest_neighbours": [{"element": "O", "count": 3, "mean_charge": -1.31, "in_the_perfect_crystal": -1.44}]}, "−1": {"guest": 1.1, "atom_that_it_replaces": 2.16, "nearest_neighbours": [{"element": "O", "count": 2, "mean_charge": -1.33, "in_the_perfect_crystal": -1.44}]}, "−2": {"guest": 0.46, "atom_that_it_replaces": 2.16, "nearest_neighbours": [{"element": "O", "count": 2, "mean_charge": -1.3, "in_the_perfect_crystal": -1.44}]}, "−3": {"guest": -0.15, "atom_that_it_replaces": 2.16, "nearest_neighbours": [{"element": "O", "count": 2, "mean_charge": -1.24, "in_the_perfect_crystal": -1.44}]}}}, "second_code": {"method": "Our DFT code repeated the stable states in r²SCAN as single points on VASP's structures and spins, with its own PAW files and its own energies of the elements. It then searched each for a lower electronic state, with the spin free and the atoms held. The structures, the band edges, any change in a larger supercell and any hydrogen-like estimate are taken from the first calculation, so those aren't checked. For these runs in our DFT code, VASP's structures were stretched evenly by 0.67% in length, to its own lattice for this crystal.", "levels_above_valence_band": {"(+1/−1)": {"VASP_eV": 3.55, "dft_eV": 3.58, "difference_as_percent_of_the_gap": 0.6}, "(−1/−2)": {"VASP_eV": 5.03, "dft_eV": 5.05, "difference_as_percent_of_the_gap": 0.4}, "(−2/−3)": {"VASP_eV": 5.07, "dft_eV": 5.04, "difference_as_percent_of_the_gap": -0.6}}, "formation_energy_from_the_elements_in_mid_gap": {"VASP_eV": 9.25, "dft_eV": 8.84, "difference_as_percent": -4.4}, "search_by_charge": {"+1": "It found no state more than 0.05 eV lower.", "−1": "It found no state more than 0.05 eV lower.", "−2": "It found no state more than 0.05 eV lower.", "−3": "It found no state more than 0.05 eV lower."}}, "g0w0": {"method": "Our DFT code ran G₀W₀ from r²SCAN, without spin–orbit coupling, on the host's own cell, with a k-mesh of 2×2×2, and on the defect's closed shells, with the supercell's 80 sites and one k-point. A closed shell's quasiparticle gives the level with the atoms held, and our own code corrects that for the cell's size, taking its charge as a point. VASP's energy of the relaxation that follows is added where an electron leaves, and subtracted where one arrives. A level that takes several electrons at once is the mean of its steps. These levels weren't converged in the cell's size or checked against measurements, and a d or f level can depend strongly on the functional from which G₀W₀ starts.", "host's_gap_eV": 5.9, "levels": {"(+1/−1)": {"r²SCAN's_level_as_percent_of_HSE06's_gap": 65, "G₀W₀'s_level_above_its_valence_band_eV": 3.73, "as_percent_of_its_gap": 63, "steps": [{"from_charge": 1, "to_charge": 0, "G₀W₀'s_level_with_the_atoms_held_eV": 5.75, "r²SCAN's_relaxation_energy_eV": 1.02, "change_in_a_larger_supercell_eV": 0.02}, {"from_charge": -1, "to_charge": 0, "G₀W₀'s_level_with_the_atoms_held_eV": 1.09, "r²SCAN's_relaxation_energy_eV": 1.66, "change_in_a_larger_supercell_eV": -0.06}]}, "(−1/−2)": {"r²SCAN's_level_as_percent_of_HSE06's_gap": 92, "doubt": "Our DFT code warned of this quasiparticle, or it mixes several of r²SCAN's orbitals.", "G₀W₀'s_level_above_its_valence_band_eV": 5.52, "as_percent_of_its_gap": 94, "steps": [{"from_charge": -1, "to_charge": -2, "G₀W₀'s_level_with_the_atoms_held_eV": 6.61, "r²SCAN's_relaxation_energy_eV": 1.09}]}, "(−2/−3)": {"r²SCAN's_level_as_percent_of_HSE06's_gap": 93, "as_percent_of_its_gap": 90, "steps": [{"from_charge": -3, "to_charge": -2, "G₀W₀'s_level_with_the_atoms_held_eV": 3.96, "r²SCAN's_relaxation_energy_eV": 1.36, "change_in_a_larger_supercell_eV": -0.02}]}}}}, "HSE06": {"method": {"name": "HSE06 supercell at one k-point, with the atoms relaxed from where r²SCAN left them after a search in PBEsol, and corrected for its size, with r²SCAN's changes of energy in a larger supercell of 160 atoms", "program": "Our DFT code, after the semilocal runs in VASP 6.6.1, with our own scripts for the search, the relaxations and the size correction", "known_error": "As it's run here, 19 levels of single donors were 0.10 eV from measured ones on average, or 32% of their mean depth. It gave no value for 1 more, which may be the harder ones. The tests of the method as it's run here weren't blind: the calculation, and our rules for which values count, were refined after results on those cases had been seen, though nothing was fitted to them. With an earlier build of VASP, no larger supercell and the atoms held, a blind test missed our pass mark on 20 donors, whose depths were 0.13 eV from measured ones on average (59% of the mean depth)."}, "values": {"host_band_gap_eV": 5.46, "stable_charges": [1, -1, -3], "further_charges_may_be_stable": true, "transition_levels": [{"charges": "+1/-1", "above_valence_band_eV": 3.74, "below_conduction_band_eV": 1.72}, {"charges": "-1/-3", "above_valence_band_eV": 5.11, "below_conduction_band_eV": 0.35}]}}, "DD-RSH-CAM": {"method": {"name": "DD-RSH-CAM supercell at one k-point, with the atoms relaxed from where r²SCAN left them after a search in PBEsol, and corrected for its size, with r²SCAN's changes of energy in a larger supercell of 160 atoms", "program": "Our DFT code, after the semilocal runs in VASP 6.6.1, with our own scripts for the search, the relaxations and the size correction", "known_error": "As it's run here, 20 levels of single donors were 0.15 eV from measured ones on average, or 50% of their mean depth, and mostly too deep. The tests of the method as it's run here weren't blind: the calculation, and our rules for which values count, were refined after results on those cases had been seen, though nothing was fitted to them. With an earlier build of VASP, no larger supercell and the atoms held, a blind test missed our pass mark on 17 donors, whose depths were 0.19 eV from measured ones on average (79% of the mean depth)."}, "values": {"host_band_gap_eV": 6.73, "stable_charges": [1, -1, -3], "further_charges_may_be_stable": true, "transition_levels": [{"charges": "+1/-1", "above_valence_band_eV": 4.81, "below_conduction_band_eV": 1.92}, {"charges": "-1/-3", "above_valence_band_eV": 6.22, "below_conduction_band_eV": 0.51}]}}}, "formation_energy_from_the_elements_in_mid_gap": {"about": "The guest comes from its element at 0 K, and any atom that it replaces returns to its own, so no compound limits their chemical potentials. The Fermi level is in the middle of HSE06's gap, and each method has its own lowest charge there. The elements have r²SCAN's structures and magnetic orders in each method, but for weak moments and moves worth under 0.05 eV, and any change that r²SCAN found in a larger supercell is added in each. Unless it's noted otherwise, the r²SCAN and rev-vdW-DF2 values are VASP's, shifted by our DFT code's difference from it on single points in r²SCAN. The HSE06 value comes from the same code and supercells as its levels, with no dispersion forces. The rev-vdW-DF2 value comes from single points in VASP on r²SCAN's structures and spins, at each charge within 0.5 eV of the lowest in r²SCAN. HSE06's and rev-vdW-DF2's formation energies haven't been checked against measurements. The shift of VASP's values is 0.41 eV downwards. The 4f electrons of Dy are held in the core, in the metal too, which may move all these values alike by some tenths of an eV.", "r²SCAN": {"program": "VASP, shifted towards our DFT code", "charge": 1, "energy_eV": 8.84}, "HSE06": {"no_value": "It isn't settled in this method."}, "rev-vdW-DF2": {"program": "VASP, shifted towards our DFT code", "charge": 1, "energy_eV": 8.52}, "agreement": {"on_the_sign": "they agree", "spread_eV": 0.32, "spread_as_percent_of_the_mean_size": 4}}, "explaining_quantities": {"about": "These are for the first supercell, and the charges that came out stable, except those whose energy is only an estimate. Each functional relaxes from the last one's structure, and stops once it's predicted to gain under 8 meV more (16 in r²SCAN, after its first step), so distances may be a few hundredths of an Å off its own minimum, or still the last one's. One k-point can split bonds that should be equal, by as much as 6% for a soft centre in a narrow gap, and so a splitting of that size doesn't show a real distortion. A guest's move off its site may be false too. Orbitals are Kohn–Sham ones at the supercell's one k-point, which misses the band edges, and count from that functional's own valence-band top with no correction for the cell's charge, so they aren't transition levels. The nearest atoms needn't all be bonded.", "host_band_edges_on_r²SCAN's_structure_with_the_mean_potentials_aligned": {"r²SCAN": {"valence_band_top_eV": 0.0, "conduction_band_bottom_eV": 4.52}, "HSE06": {"valence_band_top_eV": -0.75, "conduction_band_bottom_eV": 4.7}}, "host_static_permittivity_in_r²SCAN_principal_values": [12.7, 12.7, 12.7], "r²SCAN": {"moments_and_shares": "within VASP's atomic spheres", "nearest_atoms_of_the_replaced_atom_Å": {"O": [2.25, 2.25, 2.26, 2.26, 2.34, 2.34]}, "by_charge": {"+1": {"nearest_atoms_Å": {"O": [1.28, 1.31, 1.32, 3.33], "Dy": [3.1, 3.16]}, "guest_off_its_site_Å": 1.21, "largest_move_of_a_host_atom_Å": 1.17, "the_cell's_moment_μB": 0, "highest_filled_orbital": {"eV": 0.23, "percent_on_the_guest": 0}, "lowest_empty_orbital": {"eV": 4.51, "percent_on_the_guest": 4}}, "-1": {"nearest_atoms_Å": {"O": [1.31, 1.31, 2.92, 3.24], "Dy": [2.6, 2.72]}, "guest_off_its_site_Å": 1.75, "largest_move_of_a_host_atom_Å": 0.47, "the_cell's_moment_μB": 0, "highest_filled_orbital": {"eV": 0.92, "percent_on_the_guest": 28}, "lowest_empty_orbital": {"eV": 4.53, "percent_on_the_guest": 38}}, "-2": {"nearest_atoms_Å": {"O": [1.38, 1.4, 2.89], "Dy": [2.44, 2.52, 3.19]}, "guest_off_its_site_Å": 1.96, "largest_move_of_a_host_atom_Å": 0.44, "the_cell's_moment_μB": 1, "moment_on_the_guest_μB": 0.3, "highest_filled_orbital": {"eV": 3.47, "percent_on_the_guest": 34}, "lowest_empty_orbital": {"eV": 4.88, "percent_on_the_guest": 15}}, "-3": {"nearest_atoms_Å": {"O": [1.49, 1.49], "Dy": [2.56, 2.56, 2.62, 2.63]}, "guest_off_its_site_Å": 2.24, "largest_move_of_a_host_atom_Å": 0.36, "the_cell's_moment_μB": 0, "highest_filled_orbital": {"eV": 2.99, "percent_on_the_guest": 29}, "lowest_empty_orbital": {"eV": 4.96, "percent_on_the_guest": 0}}}}, "HSE06": {"moments_and_shares": "Hirshfeld's and Voronoi's, in our DFT code", "nearest_atoms_of_the_replaced_atom_Å": {"O": [2.25, 2.25, 2.26, 2.26, 2.34, 2.34]}, "by_charge": {"+1": {"nearest_atoms_Å": {"O": [1.27, 1.3, 1.31, 3.32], "Dy": [3.12, 3.17]}, "guest_off_its_site_Å": 1.18, "largest_move_of_a_host_atom_Å": 1.16, "the_cell's_moment_μB": 0, "highest_filled_orbital": {"eV": 0.26, "percent_on_the_guest": 0}, "lowest_empty_orbital": {"eV": 5.54, "percent_on_the_guest": 2}}, "-1": {"nearest_atoms_Å": {"O": [1.3, 1.3, 2.94, 3.21], "Dy": [2.6, 2.73]}, "guest_off_its_site_Å": 1.73, "largest_move_of_a_host_atom_Å": 0.46, "the_cell's_moment_μB": 0, "highest_filled_orbital": {"eV": 1.03, "percent_on_the_guest": 41}, "lowest_empty_orbital": {"eV": 5.75, "percent_on_the_guest": 39}}, "-3": {"nearest_atoms_Å": {"O": [1.48, 1.49], "Dy": [2.55, 2.56, 2.62, 2.63]}, "guest_off_its_site_Å": 2.22, "largest_move_of_a_host_atom_Å": 0.35, "the_cell's_moment_μB": 0, "highest_filled_orbital": {"eV": 3.27, "percent_on_the_guest": 44}, "lowest_empty_orbital": {"eV": 5.92, "percent_on_the_guest": 2}}}}, "DD-RSH-CAM": {"moments_and_shares": "Hirshfeld's and Voronoi's, in our DFT code", "nearest_atoms_of_the_replaced_atom_Å": {"O": [2.25, 2.25, 2.26, 2.26, 2.34, 2.34]}, "by_charge": {"+1": {"nearest_atoms_Å": {"O": [1.26, 1.28, 1.29, 3.34], "Dy": [3.12, 3.16]}, "guest_off_its_site_Å": 1.19, "largest_move_of_a_host_atom_Å": 1.18, "the_cell's_moment_μB": 0, "highest_filled_orbital": {"eV": 0.29, "percent_on_the_guest": 0}, "lowest_empty_orbital": {"eV": 6.87, "percent_on_the_guest": 1}}, "-1": {"nearest_atoms_Å": {"O": [1.29, 1.29, 2.93, 3.21], "Dy": [2.61, 2.73]}, "guest_off_its_site_Å": 1.73, "largest_move_of_a_host_atom_Å": 0.47, "the_cell's_moment_μB": 0, "highest_filled_orbital": {"eV": 1.27, "percent_on_the_guest": 44}, "lowest_empty_orbital": {"eV": 7.24, "percent_on_the_guest": 5}}, "-3": {"nearest_atoms_Å": {"O": [1.47, 1.48], "Dy": [2.57, 2.57, 2.62, 2.63]}, "guest_off_its_site_Å": 2.22, "largest_move_of_a_host_atom_Å": 0.37, "the_cell's_moment_μB": 0, "highest_filled_orbital": {"eV": 3.82, "percent_on_the_guest": 45}, "lowest_empty_orbital": {"eV": 7.25, "percent_on_the_guest": 2}}}}}, "structure": {"host": {"relaxed_in": "r²SCAN", "relaxed_by": "VASP 6.6.1", "cell": {"a": 10.599}, "sites": [["Dy", "8a", 0, 0, 0], ["Dy", "24d", 0.2823, 0, 0.25], ["O", "48e", 0.0986, 0.1412, 0.6295]], "starting_structure": "a calculated one from the Materials Project"}, "defect_in_r²SCAN": {"supercell_vectors_Å": [[0.0, 0.0, -10.599], [0.0, 10.599, 0.0], [10.599, 0.0, 0.0]], "the_16_nearest_atoms_from_the_guest_by_charge_Å": {"+1": [["O", 0.83, 0.7, -0.68], ["O", -0.48, 0.42, 1.14], ["O", -0.48, -1.12, -0.5], ["Dy", -2.01, -0.37, -2.33], ["Dy", -2.01, 2.33, 0.72], ["O", -3.01, 1.1, -0.89], ["O", 2.47, 1.26, 1.88], ["O", 2.45, -2.07, -0.99], ["Dy", 0.59, 2.59, -2.23], ["O", -0.46, 0.96, -3.33], ["O", 2.02, -1.95, 2.27], ["Dy", 0.8, -2.73, -2.23], ["Dy", -1.95, -3.09, 0.13], ["O", -0.95, 3.46, -0.88], ["Dy", -1.96, -0.49, 3.1], ["Dy", 0.81, 1.92, 3.08]], "-1": [["O", 0.02, 0.28, 1.28], ["O", 0.08, -1.26, -0.33], ["Dy", -1.31, -0.24, -2.23], ["Dy", -1.35, 2.28, 0.65], ["O", -2.51, 1.19, -0.9], ["O", 2.66, 1.14, -1.46], ["Dy", -1.37, -3.1, 0.12], ["Dy", -1.36, -0.47, 3.11], ["O", -2.73, -1.74, -1.18], ["O", -2.39, -1.92, 1.71], ["O", 0.16, 1.02, -3.37], ["O", -2.75, 0.97, 1.99], ["O", -0.32, 3.48, -0.9], ["Dy", -3.64, -0.38, 0.4], ["Dy", 1.33, 2.6, -2.25], ["O", 3.04, 1.29, 1.82]], "-2": [["O", 0.37, -1.26, -0.42], ["O", 0.33, 0.36, 1.31], ["Dy", -1.05, -0.15, -2.2], ["Dy", -1.06, 2.23, 0.55], ["O", -2.34, 1.36, -1.01], ["Dy", -1.1, -3.0, 0.04], ["Dy", -1.09, -0.41, 3.0], ["O", -2.52, -1.68, -1.27], ["O", -2.15, -1.88, 1.64], ["O", -2.52, 1.02, 1.93], ["Dy", -3.37, -0.3, 0.31], ["O", 2.91, 1.21, -1.56], ["O", 0.4, 1.09, -3.43], ["O", -0.07, 3.52, -0.98], ["Dy", 1.63, -2.61, -2.27], ["Dy", 1.64, 1.92, 2.92]], "-3": [["O", 0.75, -0.86, -0.96], ["O", 0.75, 0.87, 0.95], ["Dy", -0.7, -0.19, 2.45], ["Dy", -0.7, 0.2, -2.46], ["Dy", -0.7, -2.52, -0.25], ["Dy", -0.71, 2.52, 0.24], ["O", -2.02, -1.71, 1.34], ["O", -2.02, 1.72, -1.35], ["Dy", -3.02, 0.0, 0.0], ["O", -2.19, 1.33, 1.61], ["O", -2.19, -1.33, -1.62], ["Dy", 1.92, -2.23, -2.57], ["Dy", 1.92, 2.23, 2.57], ["O", 0.29, -3.81, 1.3], ["O", 3.23, -1.55, 1.86], ["O", 0.29, 3.81, -1.3]]}}}, "notes": {"on all the methods": ["Charges from +1 to −3 were calculated, in a supercell of 80 atoms whose images lie 10.6 Å apart. There, at one mean-value k-point, away from Γ, VASP relaxed 113 defect structures with PBEsol, and then, with r²SCAN, the best at each charge that the defect held. A relaxation stops, often at its first step in the second functional, once it is predicted to gain under 4 meV more in the first or 8 meV in the second (16 after its first step), and that gain is counted. One that runs out of steps may have up to 50 meV left. The size correction (after Kumagai and Oba) uses a static permittivity of 12.7. Of the structures in PBEsol, 48 began from random distortions on the reported site, at charges of +1, −1, −2 and −3. Where PBEsol left other forms near the best there, the lowest few were relaxed in r²SCAN too. Last, seven in PBEsol began from the best structure of a nearby charge. That stage found no clearly lower state that is counted. Each of two sites of Dy had its own search through the charges. The numbers here are for the site Dy2, on which the defect costs least in r²SCAN, to within 0.05 eV, at a charge of −1.", "The levels on the other site are only for information, and are from r²SCAN's energies in the first supercell, counted from HSE06's valence-band top.", "Only the nearest neighbours are listed, so longer bonds may be left out.", "An element's sites are numbered in the order in which the structure lists them.", "Every value leaves out spin–orbit coupling, which in r²SCAN narrows the host's gap by 0.02 eV (0%).", "The host was relaxed with its symmetry kept. On a coarser k-mesh that both codes took, VASP's gap with the supercell's PAW files differs from our DFT code's in HSE06 by +0.041 eV (+0.7%), and in DD-RSH-CAM by +0.044 eV (+0.7%). The conduction-band bottom is set by our DFT code's gap, so depths below it from VASP's cells would change by as much against VASP's own.", "DD-RSH-CAM's share of exact exchange comes from the electronic permittivity in r²SCAN, and wasn't made self-consistent. Fitted to the screening in the random-phase approximation on r²SCAN's bands, its inverse range is 1.41 Å⁻¹.", "The search can still miss a lower structure. In 91 settled defects of a random sample, twelve further random starting structures at each charge that they held lowered the least energy at some Fermi level by over 0.1 eV in 11, in r²SCAN's first supercell. The median of those falls was 0.4 eV (17% of the gap), and the largest 1.9 eV. Counting unstable charges too, 27 of 424 states fell by over 0.1 eV. This record's values include no such further random structures.", "Our DFT code ran the hybrids, and any G₀W₀, on VASP's lattice, where its own r²SCAN has this crystal under a pressure of 3.3 GPa. ", "To scale any error here, 0.1 eV is 1.8% of this crystal's gap in HSE06. The tests and other runs of ours that the methods' notes cite mostly used earlier builds of the programs."], "on r²SCAN": ["Aligned by the mean electrostatic potential, HSE06's valence-band top lies 0.75 eV below r²SCAN's, and its conduction-band bottom 0.18 eV above r²SCAN's, whose gap is 4.52 eV with the supercell's settings. The 4f electrons of Dy are held in the core, so any band edge, level or trapping that they would bring is left out. Unless it is said below, a deep level stays put while those edges move, so its depth changes by that edge's shift.", "With r²SCAN, VASP also relaxed the states that are stable or nearly so in a larger supercell, of 160 atoms whose images lie 15.0 Å apart, and corrected them likewise. That changed their energies by +0.06 eV at +1, +0.08 eV at 0, +0.03 eV at −1, +0.02 eV at −2 and 0.00 eV at −3. The results include those changes, while the structures and the relaxation that follows a capture are the first cell's. Any other charge takes the change of the nearest one that was repeated.", "The level (+1/−1) takes more than one electron at once (negative U), and there the charge 0 lies 0.85 eV higher.", "At a charge of +1, it has 3 O at 1.28 to 1.32 Å, where Dy had 6 O at 2.25 to 2.34 Å (of which 3 O are now 3.35 to 3.60 Å away), and lies 1.2 Å off the site, and one O atom has moved 1.2 Å off its site. At a charge of −2, with one unpaired electron and 47% of the atoms' spin on one C, it has 2 O at 1.39 Å, where Dy had 6 O at 2.25 to 2.34 Å (of which 4 O are now 3.52 to 4.13 Å away), and lies 2.0 Å off the site. At a charge of −3, it has 2 O at 1.49 Å, where Dy had 6 O at 2.25 to 2.34 Å (of which 4 O are now 4.03 to 4.32 Å away), and lies 2.2 Å off the site.", "Of that relaxation, 0.30 eV is the correction for the cell's size, mostly for the ions' polarisation beyond it. The motion and its forces are only those within the cell. By the forces that set off that motion, the phonons' mean energy is 87 meV, and so the Huang–Rhys factor is 15. That makes the band 0.80 eV wide at half its height in the cold, and 0.82 eV at 300 K. The two states' parabolas cross 2.6 eV up, which is the classical barrier to capture without light. Any error in HSE06's gap passes into these energies. Stiff modes rule the phonons' mean energy, so the Huang–Rhys factor is a lower bound. The hole is taken from its band's edge, though by this method it first traps itself in this crystal, by 0.48 eV, which would lower the zero-phonon line by as much. In our tests of an earlier version of this method in GaN, emission peaks were 0.15 to 0.9 eV too low, or 4 to 26% of its gap.", "O₂ is taken as no richer than at 1000 K and 1 bar, and all else is at 0 K.", "The charge −2 is stable by only 0.02 eV, which is within this method's error, so it may not be stable at all. HSE06 often makes so wide a gap too narrow, by a few tenths of an eV or, in the widest, by over 2 eV, so levels may lie further from one edge or both than is given, and one just inside the true gap may be missed. The edges' error also passes into the formation energies of charged states, and of those with a shallow or localised carrier.", "The chemical potentials rest on energies at 0 K in r²SCAN, by our DFT code, of the elements, the host and any competing phases, each relaxed within its symmetry and searched for lower magnetic states in small cells. Those phases were picked from lists of known and predicted crystals by earlier calculations and learned potentials' estimates, so one may have been missed. Unmeasured cells that seem to be only the host with a little of the guest weren't counted.", "The potentials depend on a compound of which our lists have no measured structure. If it isn't really so stable, the defect would usually cost less.", "In our DFT code's runs too the 4f electrons of Dy were held in the core, which can put a potential that is counted from the metal some tenths of an eV off.", "At a charge of −2 and −3 it has moved so far that it is really an interstitial beside a vacancy."], "on HSE06": ["Our DFT code then relaxed the perfect cell and five of the defect's structures in HSE06, on the same lattice. The perfect cell's atoms hardly moved. The valence-band top and the gap of 5.46 eV are HSE06's by our DFT code for the crystal's own cell, whose atoms were relaxed likewise, but on a k-mesh and with its symmetry kept. That widened the gap by 0.01 eV. The 4f electrons of Dy are held in the core, so any band edge, level or trapping that they would bring is left out.", "At each structure's end our DFT code searched for a lower electronic state, with the net spin free. The atoms were held in that search, so it can miss a state that is lower only once they have moved. For the states that count it found none more than 0.03 eV lower.", "With r²SCAN, VASP also relaxed the states that are stable or nearly so in a larger supercell, of 160 atoms whose images lie 15.0 Å apart, and corrected them likewise. That changed their energies by +0.06 eV at +1, +0.08 eV at 0, +0.03 eV at −1, +0.02 eV at −2 and 0.00 eV at −3. HSE06 wasn't run in that cell, and its energies at those charges are given the same changes. Any other charge takes the change of the nearest one that was repeated.", "As the Fermi level rises through the gap, the defect's charge goes from +1 to −1, then −3. (+1/−1) lies 3.74 eV above the valence-band top and 1.72 eV below the conduction-band bottom. It takes more than one electron at once (negative U), and there the charge 0 lies 0.64 eV higher. (−1/−3) lies 5.11 eV above the valence-band top and 0.35 eV below the conduction-band bottom. It takes more than one electron at once, but there the charge −2 lies 0.04 eV higher, so near that a negative U isn't shown.", "At a charge of −1, it has 2 O at 1.30 Å, where Dy had 6 O at 2.25 to 2.34 Å (of which 4 O are now 3.21 to 3.96 Å away), and lies 1.7 Å off the site. At a charge of −3, it has 2 O at 1.48 Å, where Dy had 6 O at 2.25 to 2.34 Å (of which 4 O are now 4.01 to 4.31 Å away), and lies 2.2 Å off the site.", "The defect's own relaxation in HSE06 gained 0.02 eV at +1, 0.02 eV at 0, 0.01 eV at −1, 0.01 eV at −2 and 0.01 eV at −3.", "The following capture's numbers are only for information, and aren't settled, since one of its two states isn't counted as stable. At a charge of −3 the defect can capture a hole from the valence-band top, which frees 5.07 eV. The atoms then move, by 5.5 amu^½ Å in mass-weighted distance, and give 1.44 eV to phonons, so the emission peaks at 3.63 eV. Of that relaxation, 0.26 eV is the correction for the cell's size, mostly for the ions' polarisation beyond it. The motion and its forces are only those within the cell. Any error in HSE06's gap passes into these energies. So this capture's relaxation probably includes a step from one well to another, which one pair of parabolas doesn't describe, and no phonon energy, Huang–Rhys factor, barrier or width is given. This capture is at the level (−2/−3), 5.07 eV above the valence-band top and 0.39 eV below the conduction-band bottom. That isn't among the levels above, since the state at a charge of −2 misses being stable by 0.04 eV where it comes nearest. In that state, with one unpaired electron and 44% of the atoms' spin on one C, it has 2 O at 1.38 Å, where Dy had 6 O at 2.25 to 2.34 Å (of which 4 O are now 3.48 to 4.09 Å away), and lies 1.9 Å off the site.", "HSE06 often makes so wide a gap too narrow, by a few tenths of an eV or, in the widest, by over 2 eV, so levels may lie further from one edge or both than is given, and one just inside the true gap may be missed.", "At a charge of −3 it has moved so far that it is really an interstitial beside a vacancy."], "on DD-RSH-CAM": ["Our DFT code then relaxed the perfect cell and five of the defect's structures in DD-RSH-CAM, on the same lattice. The perfect cell's atoms hardly moved. The valence-band top and the gap of 6.73 eV are DD-RSH-CAM's by our DFT code for the crystal's own cell, whose atoms were relaxed likewise, but on a k-mesh and with its symmetry kept. That narrowed the gap by 0.01 eV. The 4f electrons of Dy are held in the core, so any band edge, level or trapping that they would bring is left out. DD-RSH-CAM's share of exact exchange falls from 100% at short range to 25% at long range, which is the inverse of the crystal's electronic permittivity, and is half way between at 0.3 Å.", "At each structure's end our DFT code searched for a lower electronic state, with the net spin free. The atoms were held in that search, so it can miss a state that is lower only once they have moved. For the states that count it found none more than 0.03 eV lower.", "With r²SCAN, VASP also relaxed the states that are stable or nearly so in a larger supercell, of 160 atoms whose images lie 15.0 Å apart, and corrected them likewise. That changed their energies by +0.06 eV at +1, +0.08 eV at 0, +0.03 eV at −1, +0.02 eV at −2 and 0.00 eV at −3. DD-RSH-CAM wasn't run in that cell, and its energies at those charges are given the same changes. Any other charge takes the change of the nearest one that was repeated.", "As the Fermi level rises through the gap, the defect's charge goes from +1 to −1, then −3. (+1/−1) lies 4.81 eV above the valence-band top and 1.92 eV below the conduction-band bottom. It takes more than one electron at once (negative U), and there the charge 0 lies 0.42 eV higher. (−1/−3) lies 6.22 eV above the valence-band top and 0.51 eV below the conduction-band bottom. It takes more than one electron at once, but there the charge −2 lies 0.01 eV higher, so near that a negative U isn't shown.", "That puts (+1/−1) 1.90 eV, (−1/−2) 0.43 eV and (−2/−3) 0.38 eV below HSE06's conduction-band bottom.", "At a charge of +1, it has 3 O at 1.26 to 1.29 Å, where Dy had 6 O at 2.25 to 2.34 Å (of which 3 O are now 3.34 to 3.57 Å away), and lies 1.2 Å off the site, and one O atom has moved 1.2 Å off its site. At a charge of −1, it has 2 O at 1.29 Å, where Dy had 6 O at 2.25 to 2.34 Å (of which 4 O are now 3.21 to 3.97 Å away), and lies 1.7 Å off the site. At a charge of −3, it has 2 O at 1.48 Å, where Dy had 6 O at 2.25 to 2.34 Å (of which 4 O are now 4.02 to 4.34 Å away), and lies 2.2 Å off the site.", "The defect's own relaxation in DD-RSH-CAM gained 0.08 eV at +1, 0.08 eV at 0, 0.04 eV at −1, 0.02 eV at −2 and 0.02 eV at −3.", "The following capture's numbers are only for information, and aren't settled, since one of its two states isn't counted as stable. At a charge of −1 the defect can capture a hole from the valence-band top, which frees 4.39 eV. The atoms then rearrange, by 10.0 amu^½ Å in mass-weighted distance, and give 2.90 eV to phonons, so the emission peaks at 1.49 eV. Of that relaxation, 0.32 eV is the correction for the cell's size, mostly for the ions' polarisation beyond it. The motion and its forces are only those within the cell. An atom moves by 1.5 Å or more, even to the nearest copy of the final structure. Any error in DD-RSH-CAM's gap passes into these energies. So this capture's relaxation probably includes a step from one well to another, which one pair of parabolas doesn't describe, and no phonon energy, Huang–Rhys factor, barrier or width is given. This capture is at the level (0/−1), 4.39 eV above the valence-band top and 2.33 eV below the conduction-band bottom. That isn't among the levels above, since the state at a charge of 0 misses being stable by 0.42 eV where it comes nearest. In that state, with one unpaired electron and 72% of the atoms' spin on three Dy, it has 3 O at 1.27 Å, where Dy had 6 O at 2.25 to 2.34 Å (of which 3 O are now 3.47 to 3.69 Å away), and lies 1.5 Å off the site, and one O atom has moved 2.1 Å off its site.", "In our tests on oxides of Zn, Cd or main-group metals, DD-RSH-CAM's gap was usually wider than the measured one, in nine of them by 0.7 eV on average. So this gap may be too wide, and levels may lie nearer one edge or both than is given.", "At a charge of −3 it has moved so far that it is really an interstitial beside a vacancy."]}, "run_times": ["HSE06 single point, with a search for lower states, in our DFT code, 2 runs (80 atoms): 390 to 1,232 s each on 8 vCPUs (AMD EPYC, Intel Xeon).", "HSE06 relaxation, with a search for lower states, in our DFT code, 6 runs (80 atoms): 262 to 2,303 s each on 8 vCPUs (AMD EPYC, Intel Xeon).", "HSE06 band edges of the host in our DFT code (40 atoms): 62 s on 16 vCPUs (AMD EPYC).", "HSE06 relaxation of the host's own cell in our DFT code (40 atoms): 125 s on 8 vCPUs (AMD EPYC).", "HSE06 band edges of the host in our DFT code (40 atoms): 200 s on 8 vCPUs (Intel Xeon).", "DD-RSH-CAM single point, with a search for lower states, in our DFT code, 2 runs (80 atoms): 574 to 1,390 s each on 8 vCPUs (AMD EPYC, Intel Xeon).", "DD-RSH-CAM relaxation, with a search for lower states, in our DFT code, 6 runs (80 atoms): 232 to 3,110 s each on 8 vCPUs (AMD EPYC, Intel Xeon).", "DD-RSH-CAM band edges of the host in our DFT code (40 atoms): 78 s on 16 vCPUs (AMD EPYC).", "DD-RSH-CAM relaxation of the host's own cell in our DFT code (40 atoms): 244 s on 8 vCPUs (AMD EPYC).", "DD-RSH-CAM band edges of the host in our DFT code (40 atoms): 572 s on 8 vCPUs (Intel Xeon).", "HSE06 single point of a reference in our DFT code, 2 runs (2 to 4 atoms): 24 to 31 s each on 8 vCPUs (AMD EPYC).", "r²SCAN single point, with a search for lower states, in our DFT code, 5 runs (80 atoms): 59 to 156 s each on 8 vCPUs (AMD EPYC, Intel Xeon).", "r²SCAN single point of a reference in our DFT code, 2 runs (2 to 4 atoms): 4 s each on 8 vCPUs (AMD EPYC).", "G₀W₀ of the host in our DFT code (40 atoms): 27 s on 16 vCPUs (Intel Xeon).", "G₀W₀ of a doped supercell in our DFT code, 3 runs (80 atoms): 145 to 538 s each on 16 vCPUs (Intel Xeon)."]}